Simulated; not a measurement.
{"formula": "BaSrZn4", "space_group": "Immm", "property": "Bader charges", "method": {"name": "r²SCAN, with Bader's analysis of the density", "program": "our DFT code", "known_error": "In our tests on over 100 crystals, our DFT code's and VASP's mean charges of an element differed by 0.01 e in the median, and by about 0.3 e at most, in perchlorates, where our DFT code's match a calculation with all the electrons."}, "notes": ["A Bader charge is not an oxidation state: in a salt it's usually smaller, and in an alloy it also counts how the atoms share the space.", "Our own script averages the atoms' charges, and gives any maximum of the density on a bond between two like atoms of a non-metal or metalloid to those atoms.", "Electrons between the atoms, as in an electride, count as an atom's unless the density has a maximum there."], "structure": {"cell": {"a": 4.556, "b": 7.831, "c": 8.962}, "sites": [["Ba", "2a", 0, 0, 0], ["Sr", "2c", 0.5, 0.5, 0], ["Zn", "8l", 0, 0.334, 0.2449]], "relaxed_in": "r²SCAN", "starting_structure": "a calculated one from the Alexandria database"}, "values": {"mean_charges_e": {"Ba": 1.15, "Sr": 1.36, "Zn": -0.63}, "mean_basin_volumes_Å3": {"Ba": 29.1, "Sr": 21.6, "Zn": 27.3}}, "ground_state": {"method": "r²SCAN", "program": "our DFT code", "energy_above_hull_meV_per_atom": 18, "magnetic_order": "none"}, "run_times": {"this_property": ["Our DFT code, r²SCAN single point with Bader charges (6 atoms, 576 k-points): 22 s on 4 vCPUs (AMD EPYC)."]}}